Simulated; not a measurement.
{"material": "amorphous Hf₂Si₂O₅N₂", "defect": "Mo in place of Hf", "method": "These results are calculated by density functional theory, in the hybrid HSE06 unless a key names another functional. The film is modelled by 6 periodic cells, with no surface, which were chosen from 12 for a low energy, a wide gap and few dangling bonds. First the learned potential PET-MAD-S 1.6 quenched them from the melt at about 70 K/ps, with springs to keep hot anions from pairing. r²SCAN then aged each by keeping whichever of over 100 local disturbances lowered it, and r²SCAN+rVV10 relaxed it to zero stress. Plain r²SCAN then relaxed its atoms once more. Each site is a random Hf atom of a cell. The film only relaxes about the defect, and isn't melted or annealed with it, so an impurity that was there during growth may be bonded otherwise. Our plane-wave PAW DFT code relaxed each charge at fixed volume and spin, first in r²SCAN (500 eV) from distorted starts and from the neighbouring charges' structures, and then in HSE06 (450 eV) from the best of those, at Γ. Spin–orbit coupling and zero-point motion are left out. Charged cells have Kumagai and Oba's correction, and vertical levels that of Gake et al., both in our own code, with the film's dielectric constants from perturbation theory in r²SCAN, at Γ in one to three of its cells.", "known_error": "In our tests, mostly on vacancies, H and main-group guests in oxides and nitrides, a site's thermodynamic level in HSE06 moved by 0.05 eV in VASP at the same structures (root mean square), by 0.2 in a cell four times as large, and by 0.2 with 60% more starts, which moved a mean of six sites by 0.1. Most hardly moved, and a few by 1 eV or more. Those starts moved HSE06's vertical levels by 0.4 eV, and formation energies in both HSE06 and r²SCAN by 0.2, apart from two sites in Si₃N₄. Where we compared them, HSE06's gaps of such cells lay from about 1.5 eV under measured ones (SiO₂ and AlN) to about 1 over (Nb₂O₅), so whether a level near an edge is in a real film's gap isn't settled.", "check_against_measurements": "We found no measured level of an identified defect in an amorphous nitride. In HSE06, eleven vertical levels in amorphous oxides were 0.9 eV from measured absorption, photoemission and detrapping energies (root mean square), which misses our bar of 0.6, though an absorption also has the attraction that these leave out. The error in a change was 1.2 eV, against 2.1 for predicting none. HSE06's thermodynamic levels in two silicate glasses failed against redox potentials in melts: under 80% of pairs were in order, and changes were worse than predicting none. A melt compensates each charge and these cells don't, and the errors follow the defect's charge, by about 1 eV for each unit.", "definitions": "A level is the Fermi level at which two relaxed charges are equal in energy, whatever barrier lies between them. A vertical level keeps the atoms of its first charge, and has no attraction between electron and hole. Each method's edges are its own highest filled and lowest empty levels of the same cell with nothing added. They can be tail states, and they and the film's own traps can lie on the miscoordinated atoms that a fast quench leaves. U is the level at which a charge gains an electron less that at which it loses one. It is given only at sites where every carrier is on or beside the defect, and the spin on the Mo changes in both steps with no bond between anions made or broken, so its mean needn't be the difference of the mean levels. A carrier counts as spread if under about half of it lies in a sphere of 15 atoms' volume. So small a cell can't hold a shallow, hydrogen-like state. A state with no unpaired electron is spin-restricted. Each method has its own state of each charge, which is the lowest that it found, except that one with a spread carrier has to be 0.7 eV lower to count, and one with a carrier trapped elsewhere 0.5 eV. Charges that weren't tried can be lower, as the film itself can trap further carriers. A bond is any contact within 0.45 Å of the covalent radii's sum that no third atom bridges at over 80°. Formation energies have the Fermi level at the method's own valence edge, and exchange atoms with bcc Mo and hcp Hf. They leave out what the glass itself gained, where undoing the defect shows a gain. If the Mo held all the change, its formal valence would be the charge plus 4. An atom's spin or share is that in its Voronoi cell.", "charges_tried": ["+2", "+1", "0", "−1"], "site": "5 of 6", "place_angstrom": [10.38, 9.17, 7.0], "bonds_of_the_Hf_that_was_there_in_r2scan": "O at 1.98, O at 2.02, O at 2.18, O at 2.22, O at 2.25, O at 2.27, O at 2.34 Å", "the_host_cells_atoms_by_number_of_bonds_in_r2scan": {"Hf": {"4": 2, "5": 2, "6": 10, "7": 6}, "N": {"3": 11, "4": 8, "5": 1}, "O": {"2": 23, "3": 24, "4": 3}, "Si": {"4": 20}}, "structure_before_relaxing_made_from_the_r2scan_host": {"lattice_angstrom": [[10.618, -0.481, -0.106], [-0.513, 11.614, -0.284], [-0.089, -0.256, 11.61]], "positions_angstrom": {"Hf1": [6.09, 10.87, 4.7], "Hf2": [5.88, 0.7, 11.68], "Hf3": [9.76, 3.67, 6.21], "Hf4": [1.76, 4.45, 9.17], "Hf5": [2.47, 8.96, 8.69], "Hf6": [9.91, 1.91, 2.24], "Hf7": [1.46, 0.13, 4.27], "Hf8": [2.86, 9.08, 4.97], "Hf9": [1.27, 7.53, 0.09], "Hf10": [4.61, 1.4, 3.72], "Hf11": [6.99, 8.47, 8.68], "Hf12": [1.08, 6.0, 3.4], "Hf13": [9.9, 6.25, 8.95], "Hf14": [1.81, 0.58, 9.73], "Hf15": [5.32, -0.4, 8.41], "Hf16": [8.43, -0.03, 9.3], "Hf17": [5.89, 6.72, 4.88], "Hf18": [1.42, 6.44, 6.51], "Hf19": [10.07, 9.62, 10.82], "N20": [6.14, 7.63, 6.65], "N21": [10.36, 0.13, 10.39], "N22": [6.43, 0.44, 9.86], "N23": [4.68, 5.22, 5.79], "N24": [2.71, 1.22, 2.49], "N25": [1.7, 9.86, 3.48], "N26": [3.56, 3.17, 3.98], "N27": [1.33, 4.07, 2.5], "N28": [8.08, 9.82, 10.1], "N29": [0.23, 5.09, 7.69], "N30": [3.77, 3.9, 9.77], "N31": [4.62, 10.05, 6.0], "N32": [8.84, 2.13, 9.4], "N33": [4.44, 7.88, 3.98], "N34": [3.41, 7.6, 6.94], "N35": [6.13, 10.68, 0.53], "N36": [3.26, 1.52, 11.28], "N37": [-0.24, 3.24, 0.46], "N38": [10.15, 5.33, 4.83], "N39": [0.63, 1.97, 3.83], "O40": [10.26, 7.29, 3.1], "O41": [2.8, 5.41, 7.72], "O42": [8.35, 2.83, 2.98], "O43": [2.47, 7.1, 2.05], "O44": [5.02, 6.34, 1.87], "O45": [7.47, 2.22, 0.49], "O46": [5.77, 5.27, 11.04], "O47": [8.82, 7.84, 8.15], "O48": [6.4, 3.51, 9.19], "O49": [4.63, 1.17, 7.47], "O50": [4.69, 9.06, 8.51], "O51": [9.15, 0.14, 1.98], "O52": [9.87, 9.94, 2.9], "O53": [4.3, 8.8, 1.39], "O54": [5.83, 2.0, 2.27], "O55": [2.04, 4.97, 5.07], "O56": [7.78, 6.66, 4.2], "O57": [4.47, 3.91, 0.88], "O58": [8.12, 3.71, 7.21], "O59": [2.02, 1.0, 7.81], "O60": [5.23, 5.86, 8.55], "O61": [1.74, 7.43, 4.76], "O62": [2.45, 8.1, 10.43], "O63": [8.56, 4.93, 9.47], "O64": [5.99, 1.1, 5.02], "O65": [6.79, 4.5, 1.77], "O66": [2.13, 4.4, -0.09], "O67": [7.2, 9.95, 3.24], "O68": [10.13, 1.73, 6.39], "O69": [0.36, 5.96, 1.21], "O70": [8.37, 9.26, 0.91], "O71": [1.72, 9.71, 6.63], "O72": [3.01, 10.9, 9.09], "O73": [3.08, 0.7, 5.34], "O74": [7.27, -1.31, 8.09], "O75": [9.26, 10.97, 7.5], "O76": [0.87, 5.91, 10.16], "O77": [10.39, 10.8, 5.43], "O78": [0.55, 10.12, 9.12], "O79": [3.05, 3.07, 6.58], "O80": [-0.44, 8.03, 10.62], "O81": [4.67, 10.92, 3.02], "O82": [0.99, 2.65, 9.65], "O83": [9.69, 7.99, 5.55], "O84": [0.76, 7.8, 7.92], "O85": [1.76, -0.21, 0.22], "O86": [0.51, 9.14, 1.12], "O87": [6.41, 8.04, 10.59], "O88": [8.33, -0.1, 5.69], "O89": [3.76, 11.34, 0.65], "Si90": [7.13, 2.93, 1.91], "Si91": [9.35, 6.81, 4.5], "Si92": [3.2, 1.47, 6.83], "Si93": [5.55, 5.13, 0.95], "Si94": [10.17, 1.83, 10.39], "Si95": [4.04, 7.54, 2.38], "Si96": [8.38, 10.25, 2.23], "Si97": [0.35, 9.21, 2.73], "Si98": [4.81, 8.63, 6.88], "Si99": [9.75, 0.18, 6.35], "Si100": [8.0, 3.52, 8.86], "Si101": [7.07, 9.29, 11.37], "Si102": [0.84, 4.42, 0.93], "Si103": [4.27, 6.06, 7.24], "Si104": [4.78, 10.32, 1.49], "Si105": [3.4, 3.22, 11.27], "Si106": [2.08, 2.71, 3.21], "Si107": [3.43, 4.12, 5.36], "Si108": [5.3, 4.61, 9.61], "Si109": [2.92, 0.67, 0.92], "Mo110": [10.38, 9.17, 7.0]}}, "gap_in_hse06_ev": 4.62, "gap_in_r2scan_ev": 3.65, "levels": [{"charges": "+2/+1", "above_valence_edge_in_hse06_ev": 0.6, "below_conduction_edge_in_hse06_ev": 4.02, "above_valence_edge_in_r2scan_ev": 0.29}, {"charges": "+1/0", "above_valence_edge_in_hse06_ev": 1.32, "below_conduction_edge_in_hse06_ev": 3.3, "above_valence_edge_in_r2scan_ev": 0.89}, {"charges": "0/−1", "above_valence_edge_in_hse06_ev": 2.4, "below_conduction_edge_in_hse06_ev": 2.22, "above_valence_edge_in_r2scan_ev": 1.89}], "vertical_levels": [{"from_charge": "+2", "to_charge": "+1", "above_valence_edge_in_hse06_ev": 1.65, "below_conduction_edge_in_hse06_ev": 2.97}, {"from_charge": "+1", "to_charge": "+2", "above_valence_edge_in_hse06_ev": -0.38, "below_conduction_edge_in_hse06_ev": 5.0, "notes_on_hse06": ["Here it lies within the valence band."]}, {"from_charge": "+1", "to_charge": "0", "above_valence_edge_in_hse06_ev": 2.44, "below_conduction_edge_in_hse06_ev": 2.18}, {"from_charge": "0", "to_charge": "+1", "above_valence_edge_in_hse06_ev": 0.29, "below_conduction_edge_in_hse06_ev": 4.33}, {"from_charge": "0", "to_charge": "−1", "above_valence_edge_in_hse06_ev": 3.9, "below_conduction_edge_in_hse06_ev": 0.72}, {"from_charge": "−1", "to_charge": "0", "above_valence_edge_in_hse06_ev": 0.95, "below_conduction_edge_in_hse06_ev": 3.67}], "u_by_charge_in_hse06_ev": {"+1": 0.72, "0": 1.08}, "states_in_hse06": [{"charge": "+2", "unpaired_electrons": 0, "lowest_of_the_charges_tried_at_fermi_levels": "below 0.60 eV", "formation_energy_in_r2scan_ev": 5.15, "correction_included_in_hse06_ev": 0.33, "bonds_of_the_added_Mo": "O at 1.75, O at 1.84, O at 1.96, O at 2.05, O at 2.13, O at 2.19, O at 2.26 Å", "other_minima": [{"uncorrected_energy_over_this_in_hse06_ev": 0.26, "unpaired_electrons": 2, "carriers": "some trapped elsewhere in the film"}], "unpaired_electrons_tried_in_either_method": [0, 2], "starts": {"HSE06": 2, "r²SCAN": 14}, "largest_force_ev_per_angstrom": 0.02, "relaxed_positions_of_atoms_that_moved_over_0.15_angstrom": {"Hf8": [3.0, 8.99, 4.82], "O56": [7.83, 6.75, 4.35], "O68": [10.12, 1.62, 6.52], "O71": [1.46, 9.79, 6.69], "O75": [9.31, 10.7, 7.47], "O83": [9.77, 8.09, 5.67]}}, {"charge": "+1", "unpaired_electrons": 1, "carriers": "on or beside the defect", "lowest_of_the_charges_tried_at_fermi_levels": "above 0.60 eV and below 1.32 eV", "formation_energy_in_r2scan_ev": 5.44, "correction_included_in_hse06_ev": 0.04, "bonds_of_the_added_Mo": "O at 1.81, O at 1.86, O at 2.04, O at 2.08, O at 2.11, O at 2.14 Å", "atoms_with_most_spin": [{"atom": "Mo110", "spin": 0.78}], "other_minima": [{"uncorrected_energy_over_this_in_hse06_ev": 0.06, "unpaired_electrons": 1}], "unpaired_electrons_tried_in_either_method": [1], "starts": {"HSE06": 2, "r²SCAN": 7}, "largest_force_ev_per_angstrom": 0.038, "relaxed_positions_of_atoms_that_moved_over_0.15_angstrom": {"Hf11": [6.87, 8.34, 8.78], "N20": [5.89, 7.47, 6.7], "O47": [8.47, 7.41, 8.26], "O56": [7.81, 6.81, 4.38], "O63": [8.7, 4.74, 9.62], "O75": [9.36, 10.85, 7.48], "O83": [9.76, 8.13, 5.68], "O84": [0.63, 7.9, 7.81], "O87": [6.32, 8.05, 10.72], "Mo110": [10.55, 9.29, 6.91]}}, {"charge": "0", "unpaired_electrons": 2, "carriers": "on or beside the defect", "lowest_of_the_charges_tried_at_fermi_levels": "above 1.32 eV and below 2.40 eV", "formation_energy_in_r2scan_ev": 6.33, "bonds_of_the_added_Mo": "O at 1.90, O at 1.93, O at 2.08, O at 2.16, O at 2.17, O at 2.27 Å", "atoms_with_most_spin": [{"atom": "Mo110", "spin": 1.59}, {"atom": "O83", "spin": 0.1, "from_the_added_atom_angstrom": 1.9, "bonds": "Si at 1.62, Mo at 1.93 Å"}], "unpaired_electrons_tried_in_either_method": [0, 2], "starts": {"HSE06": 2, "r²SCAN": 9}, "largest_force_ev_per_angstrom": 0.049, "relaxed_positions_of_atoms_that_moved_over_0.15_angstrom": {"Hf11": [6.88, 8.35, 8.77], "N20": [5.92, 7.48, 6.69], "O47": [8.5, 7.44, 8.25], "O63": [8.7, 4.75, 9.61], "O84": [0.62, 7.87, 7.85], "Mo110": [10.48, 9.22, 6.9]}}, {"charge": "−1", "unpaired_electrons": 3, "carriers": "on or beside the defect", "lowest_of_the_charges_tried_at_fermi_levels": "above 2.40 eV", "formation_energy_in_r2scan_ev": 8.21, "correction_included_in_hse06_ev": 0.22, "bonds_of_the_added_Mo": "O at 2.08, O at 2.08, O at 2.10, O at 2.13, O at 2.21, O at 2.32 Å", "atoms_with_most_spin": [{"atom": "Mo110", "spin": 2.44}], "unpaired_electrons_tried_in_either_method": [1, 3], "starts": {"HSE06": 2, "r²SCAN": 13}, "largest_force_ev_per_angstrom": 0.029, "relaxed_positions_of_atoms_that_moved_over_0.15_angstrom": {"Hf18": [1.22, 6.5, 6.46], "N38": [10.14, 5.16, 4.72], "O47": [8.73, 7.71, 8.23], "O77": [10.39, 10.91, 5.31], "O83": [10.0, 7.51, 5.81], "O84": [0.81, 7.72, 8.09], "Mo110": [10.36, 8.89, 7.32]}}]}